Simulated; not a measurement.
{"formula": "C16H14CdN4O2Se2", "space_group": "P2_1/c", "property": "band gap", "method": {"name": "HSE06, without phonons or spin–orbit coupling, but for the values that name the coupling", "program": "dft", "known_error": "In our tests on 150 semiconductors to which it gave 1 to 4 eV, HSE06 missed the measured gap by 0.3 eV on average, and was up to about 1 eV too narrow in ionic ones."}, "notes": ["Coordinates of k are in the reciprocal axes of the conventional cell."], "structure": {"cell": {"a": 5.914, "b": 17.997, "c": 8.48, "beta": 92.59}, "sites": [["Cd", "2a", 0, 0, 0], ["C", "4e", 0.0051, 0.227, 0.2475], ["C", "4e", 0.0365, 0.6638, 0.343], ["C", "4e", 0.1943, 0.2285, 0.3491], ["C", "4e", 0.2815, 0.1056, 0.2636], ["C", "4e", 0.3054, 0.6036, 0.0205], ["C", "4e", 0.3367, 0.1668, 0.3582], ["C", "4e", 0.4592, 0.6697, 0.032], ["C", "4e", 0.493, 0.0672, 0.8521], ["O", "4e", 0.4219, 0.7255, 0.9536], ["N", "4e", 0.0985, 0.1039, 0.1649], ["N", "4e", 0.3256, 0.5626, 0.5877], ["H", "4e", 0.1112, 0.7267, 0.7641], ["H", "4e", 0.1826, 0.6606, 0.4247], ["H", "4e", 0.1522, 0.6182, 0.9515], ["H", "4e", 0.2367, 0.2233, 0.921], ["H", "4e", 0.2617, 0.583, 0.1361], ["H", "4e", 0.3864, 0.0561, 0.2656], ["H", "4e", 0.3914, 0.558, 0.9624], ["Se", "4e", 0.2191, 0.073, 0.7553]], "relaxed_in": "r²SCAN+rVV10", "starting_structure": "a measured one from the Crystallography Open Database"}, "values": {"band_gap_eV": 3.43, "gap_type": "indirect", "valence_top_at": "Γ", "conduction_bottom_at": "zone-boundary point k = (0.5, 0, 0)", "least_direct_gap_eV": 3.51, "least_direct_gap_at": "zone-boundary point k = (0.5, 0, 0)", "band_gap_with_spin_orbit_eV": 3.4}, "ground_state": {"method": "r²SCAN+rVV10", "program": "dft", "energy_above_hull_meV_per_atom": 259, "band_gap_eV": 2.62, "magnetic_order": "none"}, "notes_on_the_results": {"notes": ["The gap with spin–orbit coupling is HSE06's, less the 0.03 eV that the coupling takes from the gap in r²SCAN on this structure.", "The remaining notes are on the crystal's structure and ground state.", "Its volume ends 7% smaller than in the measured structure from which it began. The calculation leaves out thermal and zero-point expansion."]}, "run_times": {"this_property": ["HSE06 single point with band energies (78 atoms, 8 k-points, bands at 4 k-points): 48 s on 32 vCPUs (AMD EPYC).", "r²SCAN single point, 2 runs (78 atoms): 11 s (12 k-points) and 23 s (56 k-points) on 16 vCPUs (AMD EPYC).", "r²SCAN single point with band energies, 2 runs (78 atoms, 12 k-points): 15 s (bands at 10 k-points) and 24 s (bands at 29 k-points) on 16 vCPUs (AMD EPYC).", "r²SCAN+SOC single point with band energies (78 atoms, 12 k-points, with a search for the band edges over many further k-points): 37 s on 16 vCPUs (AMD EPYC).", "Together these used 55 vCPU-minutes.", "Of these, the runs added for a study of the band edges with spin–orbit coupling (methods run: r²SCAN, r²SCAN+SOC) used 29 vCPU-minutes.", "A calculation may also rest on runs that weren't added for it."]}}